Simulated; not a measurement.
{"formula": "Ca3Pd2Pt", "space_group": "Cmmm", "property": "Bader charges", "method": {"name": "r²SCAN, with Bader's analysis of the density", "program": "our DFT code", "known_error": "In our tests on over 100 crystals, our DFT code's and VASP's mean charges of an element differed by 0.01 e in the median, and by about 0.3 e at most, in perchlorates, where our DFT code's match a calculation with all the electrons."}, "notes": ["Sites are numbered by element in the order of the structure's list, and are given only where an element's atoms differ by 0.05 e or more.", "A Bader charge is not an oxidation state: in a salt it's usually smaller, and in an alloy it also counts how the atoms share the space.", "Our own script averages the atoms' charges, and gives any maximum of the density on a bond between two like atoms of a non-metal or metalloid to those atoms.", "Electrons between the atoms, as in an electride, count as an atom's unless the density has a maximum there.", "The values leave out spin–orbit coupling."], "values": {"mean_charges_e": {"Ca": 1.35, "Pd": -1.23, "Pt": -1.58}, "charges_of_unlike_sites_e": {"Pd1": -1.31, "Pd2": -1.16, "Pd3": -1.23}, "mean_basin_volumes_Å3": {"Ca": 13.1, "Pd": 28.6, "Pt": 30.9}}, "structure": {"cell": {"a": 4.941, "b": 14.832, "c": 6.959}, "sites": [["Ca", "4k", 0, 0, 0.2523], ["Ca", "8n", 0, 0.3316, 0.2551], ["Pd", "2b", 0.5, 0, 0], ["Pd", "2c", 0.5, 0, 0.5], ["Pd", "4i", 0, 0.1664, 0], ["Pt", "4j", 0, 0.1636, 0.5]], "relaxed_in": "r²SCAN", "starting_structure": "a calculated one from the Alexandria database"}, "ground_state": {"method": "r²SCAN", "program": "our DFT code", "energy_above_hull_meV_per_atom": 21, "magnetic_order": "none"}, "run_times": {"this_property": ["Our DFT code, r²SCAN single point with Bader charges (12 atoms, 360 k-points): 15 s on 16 vCPUs (AMD EPYC)."]}}